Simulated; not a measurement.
{"formula": "InSb", "space_group": "F-43m", "property": "the gap's shift by zero-point motion and by warming, and its slope", "method": {"name": "the gap with temperature, starting from the crystal as relaxed in r²SCAN+rVV10", "program": "VASP 6.6.1; our DFT code; the learned potential PET-OMAD; the learned potential PET-MAD", "settings": {"functional": "r2SCAN"}, "run_in": "r²SCAN", "in_general": "Second-order perturbation theory (Allen, Heine and Cardona, non-adiabatic) shifts the ground state's band edges by PBEsol's or r²SCAN's harmonic phonons, corrected for long polar waves. Thermal expansion comes from a learned potential, which relaxes the crystal itself, and its effect from the ground state's method. Anharmonicity, spin–orbit coupling and excitons are omitted. PBE's zero-point shifts mostly lie within 25% of measured ones (Miglio and others, 2020), and slopes are usually too gentle. A run that names no functional takes r²SCAN where the tool allows that for the crystal, and otherwise PBEsol. In our tests on 15 crystals, r²SCAN's zero-point shifts were 40% over measured ones at the median. PBEsol's shifts are ABINIT's or Quantum ESPRESSO 7.5's, with our own pseudopotentials. r²SCAN's are VASP's, from displaced supercells. Our scripts join the sums and work out α, the expansion, supercells' force constants and, outside ABINIT, the longest waves."}, "values": {"zero-point_shift_of_the_gap_with_r²SCAN's_phonons_in_meV": null, "shift_of_the_gap_at_300_K_from_the_static_crystal's_with_r²SCAN's_phonons_in_meV": null, "change_of_the_gap_with_temperature_near_300_K_with_r²SCAN's_phonons_in_meV/K": null, "change_of_the_gap_with_temperature_near_300_K_at_a_fixed_lattice_with_r²SCAN's_phonons_in_meV/K": null, "zero-point_shift_of_the_gap_at_a_fixed_lattice_with_r²SCAN's_phonons_in_meV": null, "shift_of_the_gap_at_300_K_at_a_fixed_lattice_with_r²SCAN's_phonons_in_meV": null, "band_gap_at_300_K_with_r²SCAN's_phonons_in_eV": null, "Fröhlich_coupling_α_of_the_more_strongly_coupled_carrier_with_r²SCAN's_phonons": null}, "structure": {"cell": {"a": 6.522}, "sites": [["In", "4a", 0, 0, 0], ["Sb", "4c", 0.25, 0.25, 0.25]], "relaxed_in": "r²SCAN+rVV10", "starting_structure": "a measured one from the Crystallography Open Database"}, "notes_on_the_results": {"notes": ["The gap with temperature, by the non-adiabatic theory of Allen, Heine and Cardona in VASP, with r²SCAN's electrons and harmonic phonons in the ground state's own cell: no result. The long polar waves need the crystal's Born charges, which couldn't be had. In r²SCAN the least direct gap is under 0.3 eV, which is the limit that we set for relying on the response to a field."]}, "run_times": {"this_calculation": ["Our DFT code, r²SCAN single point (2 atoms, 8×8×8 k-mesh): 2 s on 4 vCPUs (Intel Xeon).", "Our DFT code, r²SCAN DFPT permittivity and Born charges with their ground state (2 atoms, 8×8×8 k-mesh, 10×10×10 non-uniform k-mesh for the field's response in a reduced basis): 43 s on 4 vCPUs (Intel Xeon).", "The learned potential PET-OMAD, relaxation, and quasi-harmonic phonons in supercells (2-atom unit cell): 21 s on 4 vCPUs (AMD EPYC).", "Our DFT code, r²SCAN+rVV10 single point, 7 runs (2 atoms, 8×8×8 k-mesh): 2 to 3 s each on 4 vCPUs (Intel Xeon), summing to 15 s.", "Our DFT code, r²SCAN+rVV10 single point with band energies, 7 runs (2 atoms): from 4 s (7×7×7 k-mesh, bands at 72 k-points) to 5 s (8×8×8 k-mesh, bands at 108 k-points) on 4 vCPUs (Intel Xeon), summing to 32 s.", "The learned potential PET-MAD, relaxation, and quasi-harmonic phonons in supercells (2-atom unit cell): 30 s on 4 vCPUs (AMD EPYC).", "Together these used 9.5 vCPU-minutes."]}}